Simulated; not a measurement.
{"film": "amorphous In–Zn oxide (In:Zn = 1:2)", "defect": "an added O₂ molecule", "series": "O₂ molecules in amorphous In–Zn oxide (In:Zn = 1:2), from site to site", "method": "Plane-wave PAW DFT in our DFT code, at the one k-point (¼, ¼, ¼) and at the film's own fixed lattice. r²SCAN found the structures, with the middle of a smooth cutoff at 330 eV in the searches and then at 540 eV. HSE06, DD-PBE0 and HISS are single points at those structures, at 510 eV. DD-PBE0 has 1/ε∞ = 0.249 of exact exchange, by the film's calculated ε∞, and HISS is a double range-separated hybrid. An even number of electrons was relaxed without spin, and then tested for a lower magnetic state in r²SCAN, but not in the hybrids. \"HSE06, relaxed\" is no single point, but has each structure converged again in HSE06. At each charge DFT relaxed starting structures about the site. Where a first round of those gave a form of the wanted sort, with an even number of electrons, a learned potential proposed more. The lowest form of that sort was taken, which needn't be the lowest in the cell. Where hops were searched, it then settled, step by step, into any lower minimum that it reaches with its charge kept, either over less than 0.2 eV or, if that minimum is no hop away, by a way no higher than its lowest hop. The film wasn't annealed about it. The two added O stay bonded: as a molecule at 0, a superoxide at −1 and a peroxide at −2. Unlike other even forms, the molecule was relaxed with spin, as a triplet, and has to keep at least 1.4 of its spin of 2 on its own atoms. Two separate added O may lie lower, and so may the charge −4, as two oxide ions. The first starts lay within about 3.5 Å of the chosen O, and were followed wherever they relaxed to. No dispersion correction was added, which would lower a molecule's energy in the film. Its turning and rattling are treated as harmonic vibrations, which is crude in a wide void. A formation energy has the Fermi level at the same method's conduction edge, counts O from ½O₂ at rest, and has Kumagai and Oba's correction for a charge's images. A level (q/q′) is the Fermi level at which those charges' lowest forms tie. Unless they say otherwise, levels are counted from the same method's conduction edge in the perfect cell, with its atoms at rest, so a positive one is in the band. The valence edge is that cell's highest filled level, and a level under it means that the holes would rather be in the band. Two charges' forms may lie at different places, and what is calculated from both then includes the energy of that move. The edges are from a 2×2×2 mesh through Γ. Electrons that spread over more than a quarter of the atoms are the band's, and give no value. Atoms' charges and spins, lengths and harmonic wavenumbers are r²SCAN's, the last with all but the defect's own atoms held. A free energy adds the ideal gases, those atoms' modes and an O₂'s spin states, less the chosen O's three modes for each O of the film that those atoms include or replace, and no other change in the film's vibrations or edges. To see whether the glass itself had relaxed, each of r²SCAN's forms was undone and relaxed, which can miss a gain. A form one hop away wasn't, and may include one. It's the end of a hop that was recorded, and others may end lower. In, Ga and Zn count as bonded to O, F or N within 2.65, 2.35 and 2.5 Å, and to Cl within 0.35 more. Two anions are bonded within 2.1 Å, or 2.3 with Cl. A metal's count of O leaves out an added O₂. Its bond to O is broken or made if it passes that length by 0.15 Å on both sides. Coordinates are in Å from the middle of the defect's anions, or from the O that has most of a lone hole, as are a form's distances to the chosen site and to other forms. The film's change leaves out any atom that is added or taken out, with its bonds.", "film's_making": "The film is modelled by 7 cubic, periodic and stoichiometric cells of 156 atoms, with no surface and no hydrogen of their own. A learned potential cooled each from a melt, at 10 K/ps from 1,900 to 700 K, at no pressure. 1 more of this film's cells was dropped for beginning to crystallise. r²SCAN relaxed the cells to zero pressure, though a cube keeps a shear stress of about 1 GPa, and aged them: it put a vacancy (neutral, and +2) or a proton at each O, or a hydride beside each metal atom, relaxed, undid that and relaxed again, and kept any form that was over 0.04 eV lower with no O–O or metal–metal bond. A wider search can still find lower ones. A sputtered or ALD film isn't made so, and its structure may differ.", "known_errors": "At 30 sites of ten such defects in three compositions, r²SCAN's search was repeated with up to twice the starts and other random shakes. Of their 55 forms, 51 kept their energy within 0.05 eV. The other four differed by 0.3 to 0.5 eV (20 to 35% of r²SCAN's mean gap), two each way, so a search can miss a lower form. In cells four times as large, relaxed again in r²SCAN at the lower cutoff and with no new search, 55 formation energies moved by 0.13 eV, and 39 levels by 0.12 (root mean squares; both about 9% of that gap). Those of charged added O, of two holes and of two trapped electrons moved by up to 0.5. At the same structures, 16 r²SCAN levels differed in VASP by 0.04 eV, and 47 formation energies by 0.08 (root mean squares; 3 and 6% of that gap). From each method's conduction edge, 27 two-electron levels of added O, and of N, F or Cl in an O's place, lay on average 0.60 eV higher in r²SCAN than in the RPA with G₀W₀'s edge, and 0.42 higher in HSE06 (20 and 14% of G₀W₀'s gap). DD-PBE0's and HISS's differed from the RPA's by 2 and 4% of it (root mean squares).", "lab_check": "No energy or level of this defect in an amorphous film was compared with a measurement, so those and their trends with composition are unchecked. We found no sound measured energy of a peroxide of In, Ga or Zn. In crystals, the enthalpies of making Li₂O₂, SrO₂ and BaO₂ from their metals' oxides and O₂ were compared with measured ones, at 298 K and with r²SCAN's harmonic modes. HSE06's were too high by 0.29 eV for each added O (a root mean square; 49% of their size), which misses our bar of 0.2 eV, DD-PBE0's by 49%, HISS's by 41% and r²SCAN's by 27%. HSE06's changes between metals were off by 17% of the measured changes, within our bar of 50%. HSE06's gap of amorphous InGaZnO₄ is 21% under measured ones, and DD-PBE0's and HISS's are 8 to 9% over.", "cell": {"atoms": "In24 Zn48 O84", "side_Å": 12.53, "film's_density_g/cm³": 6.17}, "site": "cell 2, site 121, an O that was chosen beside its cell's widest void", "cell's_gap_eV": {"r²SCAN": 0.82, "HSE06": 1.93, "DD-PBE0": 2.61, "HISS": 2.83, "HSE06, relaxed": 2.02}, "calculated_static_permittivity_in_the_correction": 14.1, "charges": [{"charge": "0", "starting_structures": "28, of which 5 shared their charge with a band, or had another spin on the molecule", "it_is": "a triplet O₂ molecule", "bonds": ["O–O at 1.223 Å"], "its_anions": [{"atom": "O", "its_metals_(and_how_many_O_each_has)": "none", "Bader_charge_e": -0.08, "spin": 0.88}, {"atom": "O", "its_metals_(and_how_many_O_each_has)": "Zn at 2.34 Å (4 O), Zn at 2.44 Å (4 O)", "Bader_charge_e": -0.16, "spin": 0.8}], "from_the_chosen_site_Å": 4.65, "film's_change": {"furthest_move": "O by 1.92 Å", "move_over_0.5_Å": "7 O, 8 Zn and 3 In", "bonds_broken": "3 In–O and 10 Zn–O", "bonds_made": "3 In–O and 8 Zn–O"}, "atoms_within_3.5_Å_xyz": "O 0.61 0.03 -0.03; O -0.61 -0.03 0.03; Zn -1.44 -0.12 -2.16; Zn -1.48 0.15 2.30; O 0.94 -2.58 0.22; O 0.29 -0.22 2.92; O -1.85 1.69 -1.70; O 0.25 -0.95 -2.87; O 1.49 1.81 -1.98; Zn -1.62 2.64 0.01; In 2.18 2.21 -0.08; O 2.73 0.71 1.35; O 0.27 3.02 0.78; Zn 0.88 -2.49 -1.76; O -2.46 1.58 1.46; O -1.82 -1.88 2.01; In 0.31 -2.33 2.34; O -2.85 -1.17 -1.29; In 2.96 -1.44 0.70; O 3.02 -0.90 -1.37; Zn -0.19 2.56 -2.33", "its_own_atoms'_wavenumbers_cm⁻¹": [1438, 204, 197, 184, 145, 130], "formation_energy_eV": {"r²SCAN": 0.85, "HSE06": 1.52, "DD-PBE0": 1.51, "HISS": 1.44, "HSE06, relaxed": 1.47}, "to_add_for_a_free_energy_eV": {"against": "0.2 bar of O₂", "100 °C": 0.64}}, {"charge": "−1", "starting_structures": "14", "it_is": "a superoxide ion", "bonds": ["O–O at 1.328 Å"], "its_anions": [{"atom": "O", "its_metals_(and_how_many_O_each_has)": "Zn at 2.11 Å (3 O), Zn at 2.16 Å (4 O)", "Bader_charge_e": -0.46, "spin": 0.4}, {"atom": "O", "its_metals_(and_how_many_O_each_has)": "In at 2.28 Å (4 O)", "Bader_charge_e": -0.37, "spin": 0.49}], "from_the_chosen_site_Å": 2.86, "film's_change": {"furthest_move": "O by 0.89 Å", "move_over_0.5_Å": "2 O", "bonds_broken": "1 Zn–O"}, "atoms_within_3.5_Å_xyz": "O 0.21 -0.41 0.48; O -0.21 0.41 -0.48; Zn -0.06 0.52 2.41; Zn 1.74 -1.76 -0.05; In 0.85 -0.04 -2.44; O 0.60 2.12 1.54; O 0.78 -2.01 -1.78; Zn -2.22 -1.47 0.90; O 2.50 0.57 -1.18; O -2.91 -0.14 -0.44; In 2.08 2.18 0.20; O -1.58 -0.80 2.62; O -0.92 0.99 -2.90; O 1.23 -2.84 1.45", "its_own_atoms'_wavenumbers_cm⁻¹": [1150, 417, 318, 248, 192, 164], "highest_filled_Kohn–Sham_level,_where_it's_over_the_valence_edge_and_lies_at_the_defect,_from_the_conduction_edge_eV": {"HSE06, relaxed": -1.76}, "formation_energy_eV": {"r²SCAN": 0.63, "HSE06": 0.85, "DD-PBE0": 0.53, "HISS": 0.14, "HSE06, relaxed": 0.81}, "of_which_the_images'_correction_in_r²SCAN_eV": 0.09, "to_add_for_a_free_energy_eV": {"against": "0.2 bar of O₂", "100 °C": 0.71}}, {"charge": "−2", "starting_structures": "40", "it_is": "a peroxide ion", "bonds": ["O–O at 1.483 Å"], "its_anions": [{"atom": "O", "its_metals_(and_how_many_O_each_has)": "Zn at 2.04 Å (3 O), Zn at 2.05 Å (4 O), Zn at 2.39 Å (4 O)", "Bader_charge_e": -0.72}, {"atom": "O", "its_metals_(and_how_many_O_each_has)": "In at 2.17 Å (4 O), In at 2.34 Å (5 O)", "Bader_charge_e": -0.71}], "from_the_chosen_site_Å": 2.97, "film's_change": {"furthest_move": "O by 1.24 Å", "move_over_0.5_Å": "3 O and 1 In", "bonds_broken": "1 Zn–O"}, "atoms_within_3.5_Å_xyz": "O 0.01 -0.56 0.48; O -0.01 0.56 -0.48; Zn -0.10 0.32 2.33; Zn 1.50 -1.87 0.03; In 0.78 -0.18 -2.36; In 1.86 1.84 0.15; Zn -2.13 -1.61 0.77; O 0.66 2.09 1.77; O 2.58 0.33 -1.25; O 0.67 -2.19 -1.80; O -2.96 -0.33 -0.52; O -1.02 0.75 -2.98; O -1.65 -1.05 2.60", "its_own_atoms'_wavenumbers_cm⁻¹": [878, 449, 407, 300, 267, 230], "highest_filled_Kohn–Sham_level,_where_it's_over_the_valence_edge_and_lies_at_the_defect,_from_the_conduction_edge_eV": {"r²SCAN": -0.28, "HSE06": -1.4, "DD-PBE0": -2.08, "HSE06, relaxed": -1.32}, "formation_energy_eV": {"r²SCAN": 0.54, "HSE06": 0.61, "DD-PBE0": -0.02, "HISS": -0.47, "HSE06, relaxed": 0.54}, "of_which_the_images'_correction_in_r²SCAN_eV": 0.37, "to_add_for_a_free_energy_eV": {"against": "0.2 bar of O₂", "100 °C": 0.76}}], "between_the_charges'_forms_in_r²SCAN_Å": {"0 and −1": 6.5, "0 and −2": 6.6, "−1 and −2": 0.2}, "levels_from_the_conduction_edge_eV": {"(0/−2)": {"r²SCAN": -0.16, "HSE06": -0.46, "DD-PBE0": -0.76, "HISS": -0.95, "HSE06, relaxed": -0.46}, "(0/−1)": {"r²SCAN": -0.22, "HSE06": -0.67, "DD-PBE0": -0.98, "HISS": -1.29, "HSE06, relaxed": -0.66}, "(−1/−2)": {"r²SCAN": -0.09, "HSE06": -0.24, "DD-PBE0": -0.55, "HISS": -0.62, "HSE06, relaxed": -0.26}}, "correlation_energy_U,_the_second_electron's_level_less_the_first's_eV": {"r²SCAN": 0.13, "HSE06": 0.43, "DD-PBE0": 0.43, "HISS": 0.68, "HSE06, relaxed": 0.4}, "stablest_of_these_charges_at_the_conduction_edge,_before_any_hop": {"r²SCAN": "−2", "HSE06": "−2", "DD-PBE0": "−2", "HISS": "−2", "HSE06, relaxed": "−2"}, "those_methods_agree_on_it": true, "notes": ["At charge 0, the film doesn't go back once the defect is undone, but in r²SCAN stays 0.22 eV over where it began.", "At charge −2, in r²SCAN, the highest filled level lies over the conduction edge or within 0.3 eV of it, so in a larger cell the band may take its electrons."], "note_on_the_runs": "A run of rough relaxations has up to four, with the time of all and the steps of the longest.", "run_times": ["rough r²SCAN relaxations of a search, in our DFT code, 8 runs (156 to 158 atoms): 37 to 989 s each on 8 vCPUs (AMD EPYC, Intel Xeon).", "rough r²SCAN relaxations of a search, in our DFT code, 30 runs (156 to 158 atoms): 89 to 4,003 s each on 4 vCPUs (AMD EPYC, Intel Xeon).", "relaxations with a learned potential, and not DFT, 2 runs (158 atoms): 7 s each on one shared H100.", "r²SCAN relaxation and single point, in our DFT code (158 atoms): 451 s on 16 vCPUs (AMD EPYC).", "single points in HSE06, DD-PBE0, HISS, with the search for lower states, in our DFT code, 4 runs (156 to 158 atoms): 40 to 129 s each on one H100.", "HSE06 relaxation and single point, in our DFT code, 4 runs (156 to 158 atoms): 25 to 57 s each on one H100.", "r²SCAN force constants by finite differences, in our DFT code, 4 runs (156 to 158 atoms): 138 to 1,272 s each on 8 vCPUs (AMD EPYC, Intel Xeon).", "r²SCAN relaxation and single point, in our DFT code, 4 runs (156 to 158 atoms): 129 to 960 s each on 8 vCPUs (AMD EPYC, Intel Xeon).", "the molecule O₂ in each method, in our DFT code (2 atoms): 65 s on one H200.", "single points in r²SCAN, HSE06, DD-PBE0, HISS, with the search for lower states, in our DFT code (156 atoms): 104 s on one H100.", "single points in HSE06, with the search for lower states, in our DFT code (156 atoms): 34 s on one H100."]}